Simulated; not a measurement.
{"formula": "Hf4RhZn3", "space_group": "P4/mmm", "property": "orbital make-up of the electronic states", "method": {"name": "r²SCAN, with Löwdin's projections of the states", "program": "our DFT code", "known_error": "In our tests on 61 crystals, our DFT code and VASP agreed within 0.05 eV on a centre and 1 point on a share nine times in ten, but another choice of orbitals often changes a share by 10 to 60% of itself, and typically moves a centre by 0.1 eV, or by 0.3 for an early metal's d and 0.7 for a metal's p."}, "notes": ["Our DFT code projects the states on free atoms' orbitals, made orthogonal by Löwdin's method, and our own script averages over energy, so counts and shares are approximate.", "A shell's centre is the mean energy of the middle 80% of its filled states, over all its element's atoms, and its marks are the means around their 10% and 90% points. Its count includes its share of the bonds, so a formally empty shell has one too.", "In our tests against measurement (in arXiv:1505.05245 and arXiv:2007.11150), r²SCAN put the d states of Zn and Cd 1.6 to 3.2 eV too high.", "Energies are from the Fermi level, and states are counted down to −12 eV, or −17 for Hf 5d and Zn 3d. A shell may have gaps between its marks, so its centre is a mean and needn't be a level. Weight in a distant band can pull a mark far out, and the centre too.", "Densities of states are of both spins, and are converged to about 5%, except beside narrow peaks and in dips. Those at the Fermi level are averaged over about 0.1 eV, so beside a steep edge they take in its tail.", "The rest of the states lies in shells that aren't named, such as most elements' outer s, or in no orbital, as between the atoms. Most metals' empty p shells aren't projected on, so their neighbours' counts and shares take in part of that weight.", "These states are calculated without spin–orbit coupling, which would split Hf 5d."], "values": {"filled_shells": {"Hf 5d": {"electrons_per_atom": 3.4, "centre_eV": -2.35, "lower_mark_eV": -5.5, "upper_mark_eV": -0.5}, "Rh 4d": {"electrons_per_atom": 8.3, "centre_eV": -3.38, "lower_mark_eV": -4.6, "upper_mark_eV": -1.6}, "Zn 3d": {"electrons_per_atom": 9.9, "centre_eV": -7.56, "lower_mark_eV": -7.7, "upper_mark_eV": -7.3}}, "states_at_the_fermi_level_per_eV_per_atom": 0.38, "mean_states_per_eV_per_atom_in_ranges_from_the_fermi_level": {"−1.5 to 0 eV": 0.62, "−0.3 to 0 eV": 0.44, "0 to 0.3 eV": 0.45, "0 to 1.5 eV": 0.75}, "shares_at_the_fermi_level_percent": {"Hf 5d": 66, "Rh 4d": 15, "Zn 3d": 1, "the rest": 18}, "states_at_the_fermi_level_per_eV_per_atom_of_its_element": {"Hf 5d": 0.51, "Rh 4d": 0.46, "Zn 3d": 0.009}}, "structure": {"cell": {"a": 3.297, "c": 12.907}, "sites": [["Hf", "2g", 0, 0, 0.1218], ["Hf", "2g", 0, 0, 0.3742], ["Rh", "1c", 0.5, 0.5, 0], ["Zn", "1d", 0.5, 0.5, 0.5], ["Zn", "2h", 0.5, 0.5, 0.2488]], "relaxed_in": "r²SCAN", "starting_structure": "a calculated one from the Alexandria database"}, "ground_state": {"method": "r²SCAN", "program": "our DFT code", "energy_above_hull_meV_per_atom": 28, "magnetic_order": "none"}, "notes_on_the_results": {"notes": ["Within 1.5 eV of the Fermi level the density of states, per eV and atom and averaged over about 0.1 eV, is highest (1.09) at +1.00 eV. Within 1.5 eV of the Fermi level it is lowest (0.38) at −0.05 eV."]}, "run_times": {"this_property": ["Our DFT code, r²SCAN single point with density of states (8 atoms, 363 k-points, 2,000-point k-mesh for the density of states): 17 s on 16 vCPUs (AMD EPYC)."]}}